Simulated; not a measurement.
{"formula": "SiO2", "space_group": "Cm", "property": "spontaneous polarisation and its reversal", "method": {"name": "r²SCAN, by the Berry phase along a path from a relaxed non-polar structure, at 0 K", "program": "The DFT code, with our own scripts for that structure, the path, the branch and the barrier", "known_error": "In our tests on 22 ferroelectric phases, the polarisation at 0 K was typically 28% from the one measured at finite temperature and usually too high, by half or more in all five with barriers under 5 meV per atom. At worst it was 6.6 times the measured one in SrBi₂Ta₂O₉ and 3.5 times in Sn₂P₂S₆, or 1.9 and 2.3 times other published values, which we took up only after seeing those misses. No measurement tests the barrier or the field."}, "notes": ["The reference was relaxed with its symmetry held, and is given with its own axes, origin and order of sites.", "References were sought only in the crystal's primitive cell. An antipolar order that needs a larger cell wasn't tried, and could lie far lower, even below the crystal.", "The remaining notes are on the crystal's structure and ground state.", "A real form can lie above another if it is made at high pressure or temperature. DFT can also misrank two forms, as r²SCAN puts rutile above anatase, and hcp Co above bcc.", "The gap in r²SCAN is typically 20 to 30% too narrow, by our tests."], "caution": "Some of these results are doubtful; see the notes after them.", "structure": {"cell": {"a": 10.437, "b": 15.082, "c": 8.926, "beta": 105.6}, "sites": [["Si", "4b", 0, 0.1022, 0], ["Si", "4b", 0.0474, 0.2563, 0.7947], ["Si", "4b", 0.0985, 0.102, 0.3596], ["Si", "4b", 0.2077, 0.3975, 0.0193], ["Si", "4b", 0.2513, 0.2448, 0.5845], ["Si", "4b", 0.3054, 0.398, 0.3781], ["O", "2a", 0.0327, 0, 0.9714], ["O", "2a", 0.1469, 0, 0.3822], ["O", "2a", 0.6618, 0, -0.0016], ["O", "2a", 0.7705, 0, 0.4044], ["O", "4b", 0.0576, 0.1632, 0.8862], ["O", "4b", 0.069, 0.1291, 0.1785], ["O", "4b", 0.091, 0.3364, 0.9174], ["O", "4b", 0.1439, 0.2516, 0.6827], ["O", "4b", 0.2134, 0.1645, 0.4612], ["O", "4b", 0.237, 0.3696, 0.2001], ["O", "4b", 0.2494, 0.3373, 0.4934], ["O", "4b", 0.3407, 0.3839, 0.9617], ["O", "4b", 0.3968, 0.2254, 0.6964], ["O", "4b", 0.4649, 0.3856, 0.4165]], "relaxed_in": "r²SCAN", "starting_structure": "a measured one from the Crystallography Open Database"}, "values": {"spontaneous_polarisation_μC_per_cm2": 0, "switching_barrier_upper_bound_meV_per_atom": 0.0, "polar_well_depth_upper_bound_meV_per_atom": 0.0, "ideal_switching_field_upper_bound_MV_per_cm": null, "reference_band_gap_eV": 6.39, "reference_energy_above_the_crystal_meV_per_atom": 0.0, "reference_structure": {"space_group": "C2/m", "cell": {"a": 10.446, "b": 15.081, "c": 8.928, "beta": 105.6}, "sites": [["Si", "8j", 0.0971, 0.1021, 0.311], ["Si", "8j", 0.1481, 0.2558, 0.1052], ["Si", "8j", 0.1953, 0.1022, 0.6701], ["O", "4e", 0.25, 0.25, 0], ["O", "4g", 0, 0.2747, 0], ["O", "4i", 0.1308, 0, 0.2836], ["O", "4i", 0.2423, 0, 0.6918], ["O", "8j", 0.0621, 0.1153, 0.7274], ["O", "8j", 0.1539, 0.1629, 0.1964], ["O", "8j", 0.1658, 0.1298, 0.4892], ["O", "8j", 0.189, 0.336, 0.2282]]}}, "ground_state": {"method": "r²SCAN", "program": "dft", "energy_above_hull_meV_per_atom": 21, "magnetic_order": "none"}, "notes_on_the_results": {"notes": ["The polarisation is under 0.3 μC/cm², which the calculation doesn't resolve, and is given as 0. The polarisation is the change from the reference, a non-polar structure halfway to the reversed crystal, on the one branch that the Berry phase follows over 5 points of a path from there to the crystal, which are interpolated and not relaxed. It is the charge that this route carries, and one that moves other atoms, or turns whole molecules, can give another size or the opposite sign.", "The energy hardly changes along the path, so the calculation can't tell whether the crystal is polar at all.", "No switching field is given, since the polarisation is under 1 μC/cm².", "The path has a gap at every point that was calculated.", "The search went on to far references, which take a large shear, or a shift of over 1.2 Å for some atom or 0.56 Å as a root mean square, but any that DFT was given couldn't be relaxed, or changed too far as it relaxed.", "Of five far references that were found, DFT was given only the nearest two.", "The remaining notes are on the crystal's structure and ground state.", "The crystal's relaxation moved far from the starting structure.", "The crystal lies 21 meV per atom above another structure of this formula, a measured one (COD 9005017) in space group P3_221."]}, "run_times": {"this_property": ["r²SCAN relaxation, 6 runs (36 atoms): from 5 s (18 k-points, 2 steps) to 77 s (18 k-points, 20 steps) on 16 vCPUs, summing to 3.5 min.", "r²SCAN single point, 2 runs (36 atoms, 64 k-points): 17 to 22 s each on 16 vCPUs (Intel Xeon).", "r²SCAN single point with band energies, 2 runs (36 atoms, 18 k-points): 11 s (bands at 44 k-points) and 12 s (bands at 20 k-points) on 16 vCPUs (AMD EPYC).", "r²SCAN single point with Berry-phase polarisation, 5 runs (36 atoms, 3×3×3 k-mesh): 11 to 20 s each on 16 vCPUs (Intel Xeon), summing to 81 s.", "The learned potential PET-OMat, screening of polarisation-switching paths (36 atoms, 5 paths): 79 s on 4 vCPUs (AMD EPYC).", "Together these used 99 vCPU-minutes."]}}